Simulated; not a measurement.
{"formula": "Ca2SnO2Se2", "space_group": "C2/m", "property": "band gap", "method": {"name": "HSE06, without phonons or spin–orbit coupling, but for the values that name the coupling", "program": "dft", "known_error": "In our tests on 150 semiconductors to which it gave 1 to 4 eV, HSE06 missed the measured gap by 0.3 eV on average, and was up to about 1 eV too narrow in ionic ones."}, "notes": ["The change that spin–orbit coupling makes to the gap is from HSE06 made self-consistent with it.", "Coordinates of k are in the reciprocal axes of the conventional cell."], "values": {"band_gap_eV": 2.39, "gap_type": "indirect", "valence_top_at": "zone-boundary point k = (1, 0, 0)", "conduction_bottom_at": "zone-boundary point k = (0.5, 0.5, 0)", "least_direct_gap_eV": 2.52, "least_direct_gap_at": "zone-boundary point k = (0.5, 0.5, 0)", "band_gap_with_spin_orbit_eV": 2.37, "least_direct_gap_with_spin_orbit_eV": 2.51}, "structure": {"cell": {"a": 11.909, "b": 3.818, "c": 7.106, "beta": 121.85}, "sites": [["Ca", "4i", 0.1965, 0, 0.7574], ["Sn", "2a", 0, 0, 0], ["O", "4i", 0.1886, 0, 0.0773], ["Se", "4i", 0.4398, 0, 0.6857]], "relaxed_in": "r²SCAN", "starting_structure": "a calculated one from the Alexandria database"}, "ground_state": {"method": "r²SCAN", "program": "dft", "energy_above_hull_meV_per_atom": 58, "band_gap_eV": 1.98, "band_gap_with_spin_orbit_eV": 1.96, "magnetic_order": "none"}, "run_times": {"this_property": ["HSE06 single point with band energies (7 atoms, 72 k-points, bands at 6 k-points): 11 s on 16 vCPUs (AMD EPYC).", "HSE06 single point (7 atoms, 36 k-points): 8 s on 16 vCPUs (AMD EPYC).", "HSE06+SOC single point (7 atoms, 36 k-points): 28 s on 16 vCPUs (AMD EPYC).", "Together these used 13 vCPU-minutes."]}}